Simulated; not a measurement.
{"formula": "Sr2AgIn2", "space_group": "C2/m", "property": "optical response and colour of a metal", "method": {"name": "r²SCAN", "program": "dft", "known_error": "In our tests on 21 metals, its reflectance near 633 nm missed the measured one by 4 percentage points in the median, but by 19 to 28 in copper, TiN and AuAl₂, and in an earlier test by 38 in VN."}, "notes": ["The spectrum is that of independent particles, without local fields or spin–orbit coupling. The free electrons' damping isn't calculated, but taken as 0.1 eV. The transitions between bands are smeared by 0.1 eV, and their lifetimes, which would smooth peaks and dips, are left out.", "A reflectance is a flat surface's at normal incidence, and the colour is that of its mirror reflection in daylight. They and ε are means over polarisations. The film is free-standing and has that mean ε, and the sunlight is AM1.5G. The sphere is far smaller than the wavelength, and a value for a range is a mean over photon energy.", "r²SCAN puts the filled d bands of Ag too high, so any transitions from them begin too low, in a true metal by some tenths of an eV.", "The lowest plasmon is taken as the first energy at which ε₁ rises through zero with an ε₂ under 2, or under 5 if that zero is sharp. The strongest peak of energy loss can lie far higher. Over 8 eV ε₁ often grazes zero, so the plasmon can be many eV wide, and another zero could have counted. Its energy hasn't been tested against measurement."], "structure": {"cell": {"a": 11.538, "b": 4.985, "c": 12.161, "beta": 117.65}, "sites": [["Sr", "4i", 0.0136, 0, 0.3334], ["Sr", "4i", 0.1947, 0, 0.1133], ["Ag", "4i", 0.2758, 0, 0.651], ["In", "4i", 0.3525, 0, 0.4385], ["In", "4i", 0.4903, 0, 0.115]], "relaxed_in": "r²SCAN", "starting_structure": "a calculated one from the Alexandria database"}, "values": {"unscreened_plasma_energy_of_free_electrons_eV": 2.69, "least_unscreened_plasma_energy_over_polarisations_eV": 1.93, "polarisation_of_plasmon_and_onset": "in the direction in which the crystal conducts best", "lowest_plasmon_eV": 10.05, "interband_onset_eV": null, "reflectance_percent": {"450 nm": 48, "550 nm": 59, "633 nm": 56, "650 nm": 57}, "permittivity_at_633_nm": {"ε1": -5.0, "ε2": 14}, "interband_ε2": {"0.5 eV": 69, "0.75 eV": 37, "1 eV": 26, "1.25 eV": 19, "1.5 eV": 20, "2 eV": 14, "3 eV": 7.1, "5 eV": 4.5}, "plasmonic_quality_−ε1/ε2_at_633_nm": 0.35, "colour_CIELAB": {"L*": 80, "a*": -3, "b*": 9, "C*": 9}, "sunlight_absorbed_by_an_opaque_piece_percent": 41, "daylight_through_a_10_nm_film_percent": 34, "width_of_hyperbolic_range_eV": 0.0, "absorption_of_a_small_sphere_in_water_um2_per_um3": {"400 to 700 nm": 27, "700 to 1350 nm": 7.0}, "mean_interband_ε2_from_800_to_2500_nm": 31}, "ground_state": {"method": "r²SCAN", "program": "dft", "energy_above_hull_meV_per_atom": 36, "magnetic_order": "none"}, "notes_on_the_results": {"notes": ["The free electrons' plasma energy is 2.69 eV (3.5 along b, 2.4 at 52° from c and 1.9 at 24° from a). The plasmon is given for light polarised in the direction in which the crystal conducts best. That polarisation's ε₁ first rises through zero at 3.95 eV, but with an ε₂ of 4.9 that is too damped to count as a plasmon. With such a loss a zero counts only if its width is under a fifth of its energy, and this one's width is 2.58 eV. The lowest zero that is sharp, or has little loss, is the plasmon at 10.05 eV.", "For light polarised in the direction in which the crystal conducts best, the ε₂ of the transitions between bands is already over 1 at 0.3 eV, the lowest energy that is looked at, so no onset is given. A clear window, in which it stays under 1 just above the plasmon, is looked for only where the plasmon lies under 5 eV.", "At 633 nm, depending on the polarisation, the reflectance runs from 53 to 58%, a contrast of 5 points.", "The absorption of a small sphere of it in water has no strong, clear peak between 0.5 and 5 eV, but rises to 96 μm² per μm³ by 5 eV. The sphere's plasmon needs ε₁ near −3.5 and a small ε₂.", "From 0.3 eV, the lowest energy that is looked at, to 1.00 eV, ε₁ is negative for one polarisation and positive for another, and that is the widest of several such stretches. But to count as hyperbolic it has to be larger in size than ε₂ in both, and no such range is 0.05 eV wide. Within that stretch it comes nearest at 0.52 eV, where ε is −65 + 94i at 40° from c and 11 + 54i at 12° from a."]}, "run_times": {"this_property": ["r²SCAN single point with independent-particle optics (10 atoms, 240 k-points, 120-point k-mesh for the optics, 170 bands, k·p interpolation between the k-points): 48 s on 16 vCPUs (AMD EPYC)."]}}